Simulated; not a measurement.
{"material": "amorphous Ga₀.₉Si₀.₁O₁.₅₅ on monolayer MoS₂", "family": "amorphous insulators on monolayer channels", "design": {"channel": "MoS2", "host": "Ga", "guest": "Si", "share": 0.1, "nitrogen": 0}, "what": "one cell of amorphous Ga₀.₉Si₀.₁O₁.₅₅", "formula": "Ga44O76Si5", "method": "Quenched from the melt with the learned potential PET-MAD, which also gave the vibrations, and relaxed with its cell in r²SCAN (our DFT code). The gap with vibrations is from one snapshot, so its difference from the gap at rest is noisy. A gap is at Γ. It passes over one filled level for every 20 anions, and up to as many empty ones that are spread over fewer than ten atoms. The optical permittivity is from r²SCAN in VASP.", "check_against_measurements": {"summary": "This method failed its check, against 20 barriers for holes by photoemission on MoS₂ and WS₂ of one or more layers. A change of insulator was 1.31 eV off (root mean square), where 0.5 was allowed and predicting no change gives 1.28. The values were 1.0 eV off, and the worst, one each of TiO₂ and ZnO, 2.5 eV. Three changes of channel on silica were 0.95 eV off, against 0.57. Six conduction edges by internal photoemission were from 0.4 eV too low to 1.4 eV too high. These figures are from before hydrogen was tethered to the anions in the melt. The channel's gap, which the barrier for electrons subtracts, is unchecked, as are the density, the permittivity and the bonds.", "properties": {}}, "caveats": ["By our own rule, a cell is partly crystallised if its cations' strongest Bragg peak is over half a perfect crystal's. Glassy ones have 0.15 to 0.4 of it, and some lie between.", "The hybrid's gaps of these glasses can miss those of real films by about 2 eV either way. Silica's is 9.9 eV against a measured 8.9 (Afanas'ev and Stesmans, 2000)."], "quench_ps": 14.4, "partly_crystallised": false, "density_g_cm3": 4.234, "optical_permittivity_zz": 2.952, "gap_ev": {"r2scan": 2.744, "hse06": 3.899, "dielectric_dependent_pbe0": 5.545, "dielectric_dependent_pbe0_with_vibrations": 5.358}, "cations": {"Ga": {"anions_around": 4.386, "median_bond_angstrom": 1.879}, "Si": {"anions_around": 4.0, "median_bond_angstrom": 1.632}}, "largest_force_left_ev_angstrom": 0.031, "structure_from_learned_potential": {"lattice_angstrom": [[12.035, 0.0, 0.0], [0.0, 12.035, 0.0], [0.0, 0.0, 12.035]], "sites_fractional": [["O", 0.4875, 0.5756, 0.1051], ["O", 0.2672, 0.7422, 0.7067], ["Si", 0.5924, 0.2364, 0.258], ["O", 0.9333, 0.0677, 0.1302], ["Ga", 0.5701, 0.0805, 0.451], ["O", 0.9215, 0.4176, 0.2712], ["O", 0.8435, 0.0777, 0.3139], ["Ga", 0.8103, 0.1526, 0.1687], ["Ga", 0.9602, 0.3813, 0.834], ["O", 0.2989, 0.3367, 0.3965], ["O", 0.4077, 0.761, 0.3133], ["O", 0.9603, 0.7247, 0.0295], ["Ga", 0.9657, 0.4633, 0.5853], ["Ga", 0.5087, 0.8753, 0.3028], ["O", 0.7496, 0.7253, 0.6182], ["Ga", 0.0823, 0.167, 0.8608], ["O", 0.2803, 0.5828, 0.0425], ["Si", 0.3783, 0.5034, 0.0813], ["O", 0.5784, 0.8055, 0.8084], ["Ga", 0.3489, 0.0403, 0.4695], ["O", 0.4386, 0.7392, 0.5465], ["O", 0.826, 0.5221, 0.0636], ["O", 0.8578, 0.8319, 0.2707], ["Ga", 0.3118, 0.4778, 0.3281], ["O", 0.5862, 0.5504, 0.6901], ["O", 0.8066, 0.4067, 0.855], ["Ga", 0.9779, 0.195, 0.6246], ["O", 0.981, 0.3455, 0.6804], ["O", 0.5702, 0.1149, 0.3048], ["O", 0.2046, 0.7982, 0.4508], ["O", 0.9219, 0.0552, 0.5664], ["Ga", 0.2262, 0.226, 0.3094], ["Ga", 0.04, 0.572, 0.3482], ["O", 0.2595, 0.2063, 0.1694], ["O", 0.9749, 0.1202, 0.7614], ["O", 0.3982, 0.6217, 0.8466], ["Ga", 0.4716, 0.8983, 0.8867], ["Ga", 0.3699, 0.2738, 0.1006], ["O", 0.8186, 0.696, 0.8394], ["O", 0.6908, 0.0917, 0.5297], ["Ga", 0.7369, 0.3176, 0.9596], ["O", 0.5581, 0.9938, 0.9647], ["Ga", 0.8895, 0.8187, 0.9194], ["O", 0.0129, 0.6408, 0.2141], ["O", 0.2975, 0.9647, 0.59], ["O", 0.0367, 0.7376, 0.8087], ["Ga", 0.7264, 0.7923, 0.7558], ["O", 0.4965, 0.4023, 0.5565], ["Ga", 0.3092, 0.8042, 0.5751], ["O", 0.7251, 0.2618, 0.2537], ["Ga", 0.5829, 0.4767, 0.3461], ["O", 0.6518, 0.6143, 0.9457], ["Ga", 0.049, 0.8227, 0.4623], ["Ga", 0.8044, 0.5598, 0.9087], ["O", 0.1894, 0.8014, 0.9772], ["O", 0.4713, 0.3838, 0.7734], ["O", 0.0599, 0.9046, 0.1636], ["O", 0.4014, 0.1672, 0.9849], ["O", 0.124, 0.1414, 0.5729], ["O", 0.9646, 0.8313, 0.59], ["O", 0.1066, 0.9393, 0.723], ["Ga", 0.6725, 0.9444, 0.0574], ["Ga", 0.2597, 0.7297, 0.3198], ["O", 0.9773, 0.5319, 0.8568], ["O", 0.4419, 0.1584, 0.5091], ["O", 0.6289, 0.4164, 0.0079], ["Ga", 0.8215, 0.1101, 0.461], ["Ga", 0.5217, 0.3667, 0.9095], ["O", 0.8972, 0.25, 0.4903], ["O", 0.3419, 0.9598, 0.8449], ["O", 0.0051, 0.9249, 0.9218], ["Ga", 0.9706, 0.3248, 0.378], ["Si", 0.478, 0.4694, 0.6717], ["O", 0.1868, 0.5673, 0.7947], ["Ga", 0.2963, 0.0876, 0.9111], ["Ga", 0.8035, 0.3992, 0.179], ["Ga", 0.311, 0.7303, 0.0363], ["O", 0.6697, 0.4696, 0.223], ["O", 0.2033, 0.5833, 0.345], ["O", 0.5228, 0.2444, 0.1407], ["O", 0.8302, 0.2841, 0.0744], ["Si", 0.3052, 0.6184, 0.75], ["O", 0.3593, 0.5361, 0.6567], ["O", 0.609, 0.8908, 0.189], ["Ga", 0.5034, 0.6826, 0.4256], ["Ga", 0.9363, 0.959, 0.253], ["O", 0.6286, 0.5798, 0.448], ["Ga", 0.4326, 0.3036, 0.4692], ["Ga", 0.0922, 0.085, 0.4333], ["O", 0.4478, 0.7822, 0.989], ["O", 0.3387, 0.4252, 0.1873], ["O", 0.7285, 0.6724, 0.1727], ["Ga", 0.5289, 0.6797, 0.8922], ["O", 0.7791, 0.8568, 0.0162], ["O", 0.0444, 0.2969, 0.9182], ["O", 0.1518, 0.0849, 0.976], ["O", 0.2302, 0.7564, 0.1746], ["O", 0.2244, 0.1521, 0.786], ["O", 0.8342, 0.5374, 0.5636], ["O", 0.0749, 0.2155, 0.3454], ["O", 0.2407, 0.0855, 0.3782], ["Ga", 0.1277, 0.8514, 0.8481], ["Ga", 0.715, 0.7944, 0.2607], ["Ga", 0.0436, 0.0023, 0.0473], ["O", 0.6158, 0.2348, 0.9051], ["Ga", 0.1999, 0.0492, 0.6762], ["O", 0.5386, 0.3258, 0.35], ["O", 0.0195, 0.5943, 0.6515], ["O", 0.6143, 0.7866, 0.3757], ["O", 0.6914, 0.0944, 0.0894], ["O", 0.4441, 0.5443, 0.3606], ["O", 0.0333, 0.9549, 0.3843], ["O", 0.9833, 0.6839, 0.4402], ["Ga", 0.8775, 0.6547, 0.1377], ["Ga", 0.689, 0.5848, 0.5868], ["O", 0.0374, 0.4481, 0.4498], ["O", 0.8321, 0.9021, 0.778], ["Ga", 0.5582, 0.1412, 0.0128], ["Ga", 0.9459, 0.9591, 0.6906], ["Ga", 0.9024, 0.6885, 0.5812], ["Ga", 0.6407, 0.5575, 0.0926], ["Si", 0.0593, 0.6103, 0.7828], ["Ga", 0.087, 0.7613, 0.1117], ["O", 0.4705, 0.9627, 0.4218], ["O", 0.3961, 0.3925, 0.9989]]}, "structure_after_r2scan": {"lattice_angstrom": [[11.663, 0.005, -0.009], [0.005, 12.23, -0.078], [-0.009, -0.078, 12.164]], "sites_fractional": [["O", 0.48, 0.5738, 0.1041], ["O", 0.271, 0.7434, 0.7065], ["Si", 0.5934, 0.2398, 0.2601], ["O", 0.9324, 0.0677, 0.1294], ["Ga", 0.5713, 0.0818, 0.4479], ["O", 0.9257, 0.4217, 0.2778], ["O", 0.8471, 0.0818, 0.3142], ["Ga", 0.8115, 0.1556, 0.1699], ["Ga", 0.9629, 0.3872, 0.8315], ["O", 0.2965, 0.3345, 0.3942], ["O", 0.4092, 0.7559, 0.3149], ["O", 0.9591, 0.7247, 0.028], ["Ga", 0.9728, 0.4671, 0.5886], ["Ga", 0.5089, 0.8709, 0.3059], ["O", 0.7474, 0.7225, 0.617], ["Ga", 0.0797, 0.1695, 0.8588], ["O", 0.2701, 0.5795, 0.0379], ["Si", 0.3685, 0.5003, 0.0794], ["O", 0.5761, 0.8058, 0.8081], ["Ga", 0.3467, 0.0388, 0.4705], ["O", 0.4436, 0.7391, 0.5458], ["O", 0.8299, 0.5185, 0.0615], ["O", 0.8619, 0.8376, 0.271], ["Ga", 0.3084, 0.4732, 0.3275], ["O", 0.5895, 0.5439, 0.6933], ["O", 0.8054, 0.4092, 0.8555], ["Ga", 0.9839, 0.2007, 0.6254], ["O", 0.989, 0.3507, 0.6809], ["O", 0.5708, 0.1205, 0.3054], ["O", 0.2038, 0.7923, 0.4499], ["O", 0.9379, 0.0565, 0.5553], ["Ga", 0.2215, 0.2197, 0.3132], ["Ga", 0.0317, 0.5661, 0.3446], ["O", 0.255, 0.2051, 0.1736], ["O", 0.9727, 0.123, 0.7556], ["O", 0.4015, 0.6222, 0.8465], ["Ga", 0.4676, 0.895, 0.8906], ["Ga", 0.3652, 0.2752, 0.1042], ["O", 0.8164, 0.6977, 0.837], ["O", 0.6941, 0.0879, 0.5293], ["Ga", 0.7379, 0.3223, 0.9608], ["O", 0.5519, 0.9947, 0.9672], ["Ga", 0.8909, 0.818, 0.9169], ["O", 0.0119, 0.6401, 0.2142], ["O", 0.3001, 0.962, 0.5901], ["O", 0.0385, 0.743, 0.8103], ["Ga", 0.7267, 0.7933, 0.7514], ["O", 0.4956, 0.3981, 0.5599], ["Ga", 0.3096, 0.8028, 0.5738], ["O", 0.7305, 0.265, 0.2562], ["Ga", 0.5849, 0.4762, 0.3463], ["O", 0.6545, 0.6128, 0.9496], ["Ga", 0.0433, 0.8202, 0.4529], ["Ga", 0.8058, 0.5622, 0.9067], ["O", 0.1924, 0.7992, 0.9783], ["O", 0.4659, 0.3835, 0.7745], ["O", 0.0641, 0.9077, 0.159], ["O", 0.3985, 0.168, 0.9892], ["O", 0.1345, 0.1456, 0.5766], ["O", 0.9639, 0.8319, 0.5836], ["O", 0.1083, 0.9412, 0.7243], ["Ga", 0.6691, 0.9458, 0.0607], ["Ga", 0.2574, 0.7223, 0.3194], ["O", 0.9753, 0.5372, 0.854], ["O", 0.4406, 0.1585, 0.5073], ["O", 0.6245, 0.418, 0.0073], ["Ga", 0.8252, 0.1131, 0.4597], ["Ga", 0.5158, 0.3643, 0.9095], ["O", 0.8937, 0.2532, 0.4974], ["O", 0.3296, 0.9531, 0.8528], ["O", 0.0076, 0.9243, 0.9216], ["Ga", 0.969, 0.3272, 0.3856], ["Si", 0.4772, 0.4659, 0.6736], ["O", 0.1878, 0.5714, 0.7956], ["Ga", 0.2945, 0.0864, 0.9143], ["Ga", 0.809, 0.4013, 0.178], ["Ga", 0.313, 0.7227, 0.0381], ["O", 0.6709, 0.47, 0.2219], ["O", 0.1991, 0.5795, 0.3432], ["O", 0.5225, 0.2489, 0.1442], ["O", 0.8311, 0.2857, 0.0759], ["Si", 0.308, 0.6213, 0.7491], ["O", 0.359, 0.5373, 0.6564], ["O", 0.6078, 0.8896, 0.1902], ["Ga", 0.5068, 0.6812, 0.4244], ["Ga", 0.9404, 0.963, 0.2518], ["O", 0.6316, 0.578, 0.4483], ["Ga", 0.4316, 0.302, 0.47], ["Ga", 0.0843, 0.0822, 0.4427], ["O", 0.4509, 0.7803, 0.9909], ["O", 0.3303, 0.4247, 0.1854], ["O", 0.7276, 0.6714, 0.1702], ["Ga", 0.534, 0.6823, 0.8928], ["O", 0.7742, 0.8593, 0.0084], ["O", 0.0438, 0.2996, 0.9143], ["O", 0.1469, 0.092, 0.9763], ["O", 0.232, 0.7513, 0.1754], ["O", 0.2282, 0.1502, 0.7887], ["O", 0.836, 0.535, 0.5643], ["O", 0.0676, 0.2121, 0.354], ["O", 0.2365, 0.0829, 0.3797], ["Ga", 0.137, 0.8547, 0.8485], ["Ga", 0.7183, 0.7931, 0.2569], ["Ga", 0.0432, 0.003, 0.0453], ["O", 0.6149, 0.2362, 0.9087], ["Ga", 0.2039, 0.0495, 0.678], ["O", 0.5408, 0.3278, 0.3533], ["O", 0.0219, 0.6004, 0.6522], ["O", 0.6198, 0.7839, 0.3745], ["O", 0.6891, 0.0941, 0.0931], ["O", 0.4426, 0.5428, 0.3595], ["O", 0.0385, 0.9518, 0.3803], ["O", 0.978, 0.6805, 0.4371], ["Ga", 0.8795, 0.6491, 0.1332], ["Ga", 0.6885, 0.5818, 0.588], ["O", 0.0408, 0.4483, 0.4534], ["O", 0.8333, 0.9029, 0.7709], ["Ga", 0.5581, 0.1424, 0.0139], ["Ga", 0.9485, 0.9573, 0.683], ["Ga", 0.9028, 0.6885, 0.5775], ["Ga", 0.6377, 0.555, 0.0931], ["Si", 0.0588, 0.6172, 0.7829], ["Ga", 0.0884, 0.7657, 0.108], ["O", 0.4716, 0.9641, 0.4184], ["O", 0.3873, 0.3894, 0.9992]]}, "run_times": ["r²SCAN and HSE06 on the channel in our DFT code, 2 runs (3 to 12 atoms): 8 to 30 s each on 16 vCPUs (AMD EPYC, Intel Xeon).", "melt, quench and vibrations of the glass with PET-MAD, 6 runs (125 atoms): 2,671 to 3,158 s each on 4 vCPUs (AMD EPYC).", "r²SCAN relaxation of the glass in our DFT code, 6 runs (125 atoms): 157 to 601 s each on 16 vCPUs (AMD EPYC, Intel Xeon).", "levels of the glass in our DFT code, once with HSE06 and twice with dielectric-dependent PBE0, 6 runs (125 atoms): 372 to 672 s each on 16 vCPUs (AMD EPYC).", "melt and quench of the film with PET-MAD, 16 runs (147 atoms): 2,360 to 4,564 s each on 4 vCPUs (AMD EPYC).", "relaxation of the sheet on the film with PET-MAD and D3, 16 runs (183 atoms): 611 to 953 s each on 4 vCPUs (AMD EPYC).", "r²SCAN+rVV10 relaxation of the stack in our DFT code, 16 runs (183 atoms): 59 to 314 s each on 16 vCPUs (AMD EPYC)."]}